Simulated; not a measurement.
{"property": "core-level binding energies and their shifts (XPS)", "surface": "bare AlN(10-10)", "species": "MoF6 (molybdenum hexafluoride), after a reaction on the surface. It is split into F4Mo (bonded to the surface's Al and N) and 2 × F (bonded to the surface's Al). Within the adsorbate 2 Mo–F bonds opened. Within the slab 1 Al–N bond opened and 1 Al–N bond formed.", "structure_from": "r²SCAN+rVV10 in our DFT code relaxed it, after a search with a learned potential. That search was for the whole adsorbate and met this product on the way, so other products may lie lower, and the barrier to it wasn't calculated. In that functional it lies at -7.34 eV from the clean slab and the free adsorbate.", "series": ["Core levels of the products of the adsorption of compounds of Mo on bare AlN(10-10), changing the ligands", "Core levels of the products of the adsorption of the compounds MF6 on bare AlN(10-10), changing the central atom M", "Core levels of the products of the adsorption of MoF6 on the bare nonpolar faces of hexagonal semiconductors, changing the compound"], "slab": "The slab was cut from the bulk crystal, with 4 bilayers and a bare, relaxed back. The lowest 2 are held. Here its cell has 48 Al, 48 N, Mo and 6 F in all, on 0.93 nm², which makes 1.08 of the added species per nm².", "definition": "A binding energy is the energy that takes one electron out of that atom's core shell, with the other electrons relaxed and the nuclei held, as in the main line of an X-ray photoelectron spectrum (XPS). It counts from the clean face's vacuum level, with the substrate's own lines held where they are on the clean face, as spectra are aligned in practice. A measured spectrum counts from the sample's Fermi level, and so lies several eV lower, so it's the distances between the lines here, the substrate's included, that compare with one. A shift is this line less the other, so that a positive one is a higher binding energy. Its initial-state part is the change in the depth of the shell's Kohn–Sham level without a hole, and its final-state part is the rest, which is negative where the hole is better screened. Satellites, multiplets and vibrations are left out.", "method": "Plane-wave PAW DFT in VASP 6.6.1, in r²SCAN, HSE06 and PBEsol, all on that one structure, with a cutoff of 450 eV, real-space projectors, Gaussian smearing of 0.05 eV, the Γ point, and the Coulomb kernel cut off across the vacuum. The PAW files are Al_GW, N_GW, Mo_sv and F. Each energy is the difference of two self-consistent total energies, with and without the hole (ΔSCF). The hole is spherical and has no spin, and the rest of the core is frozen. The runs have no spin. The electron leaves the slab. Our own classical correction turns the thin slab, with a hole in every cell, into a thick solid with one hole. It treats the hole as a charge in a layered dielectric (after Komsa and Pasquarello, Phys. Rev. Lett. 110, 095505, 2013), whose permittivity is the slab's own answer to a field in r²SCAN. With a hole the bands' fillings are held, with few or no empty bands, so VASP's warnings of too few bands and of their order are expected. The energy is minimised until a step gains under 3 meV, or for at most 16 steps (twice, if those still gain over 30), in PBEsol from the ground state's orbitals, and then in each other functional from the last one's. That aims at the state which grows out of the ground state, though where the hole pulls an empty level down, electrons can drift into it. Charges are Bader's, from critic2, and count the hole's own. They're only a rough guide to a shift, since a hole makes its atom's basin swell, and the border between two atoms of one element moves easily. So a species' gain of Bader electrons overstates what the hole draws from the slab, most of all where its atom is bonded to the surface. A bond here is a distance within about 0.4 Å of the sum of two covalent radii.", "scale": "", "known_errors": "Our lab check was on OH, water and small molecules on oxides, half of them on TiO₂. r²SCAN missed 14 measured shifts between two lines of one element in one sample by 0.30 eV on average, or 11% of their mean size (HSE06 by 0.31 eV and PBEsol by 0.29 eV), and by 1.1 at most, and had the right sign in 14 of the 14 of 0.2 eV or more. It missed 4 distances between lines of unlike elements by 0.34 eV on average, or 0.16% (HSE06 by 0.26 eV and PBEsol by 0.53 eV), and by 0.5 at most. That met our own marks. It had no case like this one, with such a species on this sort of substrate, so these values' errors may be larger. A transition metal's own line in a compound is less sure: r²SCAN missed 6 measured shifts of Ti, Cr, Fe and Co between gases by 0.45 eV on average, or 18% (HSE06 by 0.30 eV). The scale of Mo and Al is set in a metallic crystal, and carries over to other materials less well. On such scales r²SCAN's binding energies of gases were off from measurements by -0.1 to +0.1 eV for Sn, -1.2 to -0.3 eV for Ti, -1.1 to -0.3 eV for Cr, +0.3 to +0.4 eV for Fe and +0.2 to +0.9 eV for Co (at most 0.3%), and no other element was tested. A distance between such a line and another element's has that error too, and shifts between like compounds should be surer. On the molecules by which we chose the PAW files, r²SCAN's shifts differed on average from those of all-electron PySCF, whose whole core relaxes, by 0.17 eV for Mo (3%; 4 molecules; 0.04 eV in the final-state part alone), 0.03 eV for F (3%; 8 molecules; 0.01 eV in the final-state part alone), 0.15 eV for Al (6%; 6 molecules; 0.09 eV in the final-state part alone) and 0.04 eV for N (1%; 8 molecules; 0.02 eV in the final-state part alone). In tests on a few insulators and semiconductors, a line moved by 0.03 eV on average and 0.16 at most with the holes twice as far apart, at the same coverage (21 holes, in PBEsol); by 0.03 eV on average and 0.10 at most with a thicker slab (9 holes, in PBEsol); by 0.01 eV on average and 0.08 at most with a finer k-mesh (15 holes, in PBEsol); by 0.03 eV on average and 0.13 at most with a cutoff of 600 eV and exact projectors (9 holes, in r²SCAN). Between our thin slabs of one compound, the distance of the substrate's own lines from each other varies by up to about 0.4 eV (0.7 in SrTiO₃). No shift of a surface species from a free molecule was checked against measurements, and such a one also has the error of the face's vacuum level. The lines are for this coverage, and include the field of the species in the other cells. In three PBEsol tests outside metals, a quarter of the coverage moved a line by 0.14 to 0.37 eV, or 14 to 27% of the species' change to the vacuum level. A line also depends on its structure: bonds 0.02 Å shorter moved one molecule's Hf 4f by 0.22 eV.", "substrate": {"about": "Its own lines are of a hole on one atom near the clean slab's middle, which is only 4 Å under its outermost atoms, moved by their initial-state shifts to the mean of that element's atoms there.", "binding_energy_eV": {"Al 2p3/2": {"r²SCAN": 77.53, "HSE06": 77.4, "PBEsol": 77.48}, "N 1s": {"r²SCAN": 401.11, "HSE06": 401.12, "PBEsol": 401.35}}, "electronic_permittivity_in_the_slab's_middle_in_r²SCAN": 4.3, "change_of_the_vacuum_level_from_the_clean_face's_in_r²SCAN_eV": 1.68}, "lines": [{"line": "Mo 3d5/2", "atom": "Mo1", "which_is": "Mo in F4Mo, bonded to 4 F, and to 2 N of the surface", "atoms_like_it_with_itself": 1, "bond_lengths_ang": {"F": [1.83, 2.14, 2.17, 2.24], "surface N": [1.75, 1.94]}, "height_over_the_clean_face's_outermost_heavy_atom_ang": 1.3, "binding_energy_eV": {"r²SCAN": null, "HSE06": null, "PBEsol": null}}, {"line": "F 1s", "atom": "F2", "which_is": "F in F4Mo, bonded to Mo, and to Al of the surface", "atoms_like_it_with_itself": 1, "bond_lengths_ang": {"Mo": [2.24], "surface Al": [1.78]}, "height_over_the_clean_face's_outermost_heavy_atom_ang": 1.6, "binding_energy_eV": {"r²SCAN": 690.39, "HSE06": 690.34, "PBEsol": 690.37}, "shifts": [{"from": "free MoF6's F bonded to Mo", "eV": {"r²SCAN": -2.75, "HSE06": -2.87, "PBEsol": -2.72}, "initial-state_part_in_r²SCAN_eV": -1.87, "final-state_part_in_r²SCAN_eV": -0.88}], "in_r²SCAN": {"bader_charge_without_and_with_the_hole_e": [-0.81, -0.04], "species'_gain_of_bader_electrons_with_the_hole": 0.27, "correction_for_the_hole's_images_already_included_eV": 3.45}}, {"line": "F 1s", "atom": "F3", "which_is": "F in F4Mo, bonded to Mo, and to Al of the surface", "atoms_like_it_with_itself": 2, "bond_lengths_ang": {"Mo": [2.17], "surface Al": [1.79]}, "height_over_the_clean_face's_outermost_heavy_atom_ang": 1.7, "doubt": "Its energy was slow to settle, probably as electrons drifted into a level that the hole pulls down. So every functional's value may include some or all of that transfer, and a measured line may be split, or lie higher. ", "binding_energy_eV": {"r²SCAN": 690.68, "HSE06": 690.64, "PBEsol": 690.66}, "shifts": [{"from": "free MoF6's F bonded to Mo", "eV": {"r²SCAN": -2.47, "HSE06": -2.57, "PBEsol": -2.43}, "initial-state_part_in_r²SCAN_eV": -1.43, "final-state_part_in_r²SCAN_eV": -1.04}], "in_r²SCAN": {"bader_charge_without_and_with_the_hole_e": [-0.78, -0.04], "species'_gain_of_bader_electrons_with_the_hole": 0.3, "range_of_the_like_atoms'_initial-state_shifts_from_this_one_eV": [0.0, 0.05], "correction_for_the_hole's_images_already_included_eV": 3.45}}, {"line": "F 1s", "atom": "F4", "which_is": "F, bonded to Al of the surface", "atoms_like_it_with_itself": 1, "bond_lengths_ang": {"surface Al": [1.66]}, "height_over_the_clean_face's_outermost_heavy_atom_ang": 1.7, "binding_energy_eV": {"r²SCAN": 688.43, "HSE06": 688.28, "PBEsol": 688.51}, "shifts": [{"from": "free MoF6's F bonded to Mo", "eV": {"r²SCAN": -4.71, "HSE06": -4.93, "PBEsol": -4.58}, "initial-state_part_in_r²SCAN_eV": -4.56, "final-state_part_in_r²SCAN_eV": -0.15}], "in_r²SCAN": {"bader_charge_without_and_with_the_hole_e": [-0.87, -0.01], "species'_gain_of_bader_electrons_with_the_hole": 0.09, "correction_for_the_hole's_images_already_included_eV": 3.57}}, {"line": "F 1s", "atom": "F5", "which_is": "F, bonded to Al of the surface", "atoms_like_it_with_itself": 1, "bond_lengths_ang": {"surface Al": [1.66]}, "height_over_the_clean_face's_outermost_heavy_atom_ang": 1.7, "binding_energy_eV": {"r²SCAN": 689.22, "HSE06": 689.1, "PBEsol": 689.24}, "shifts": [{"from": "free MoF6's F bonded to Mo", "eV": {"r²SCAN": -3.92, "HSE06": -4.11, "PBEsol": -3.86}, "initial-state_part_in_r²SCAN_eV": -3.69, "final-state_part_in_r²SCAN_eV": -0.23}], "in_r²SCAN": {"bader_charge_without_and_with_the_hole_e": [-0.86, -0.01], "species'_gain_of_bader_electrons_with_the_hole": 0.13, "correction_for_the_hole's_images_already_included_eV": 3.53}}, {"line": "F 1s", "atom": "F6", "which_is": "F in F4Mo, bonded to Mo", "atoms_like_it_with_itself": 1, "bond_lengths_ang": {"Mo": [1.83]}, "height_over_the_clean_face's_outermost_heavy_atom_ang": 3.1, "rerun": "So r²SCAN and HSE06 were run again from r²SCAN's own ground state, which stops sooner, with less of that transfer, and those are the values here. Where a transfer is real, the first value may be the better one. PBEsol's correction for the images takes the new dipole too. At first r²SCAN gave 689.29 eV.", "doubt": "Its energy was slow to settle, probably as electrons drifted into a level that the hole pulls down. So every functional's value may include some or all of that transfer, and a measured line may be split, or lie higher. ", "binding_energy_eV": {"r²SCAN": 689.68, "HSE06": 689.7, "PBEsol": 689.7}, "shifts": [{"from": "free MoF6's F bonded to Mo", "eV": {"r²SCAN": -3.46, "HSE06": -3.51, "PBEsol": -3.39}, "initial-state_part_in_r²SCAN_eV": -1.34, "final-state_part_in_r²SCAN_eV": -2.12}], "in_r²SCAN": {"bader_charge_without_and_with_the_hole_e": [-0.52, 0.07], "species'_gain_of_bader_electrons_with_the_hole": 0.63, "correction_for_the_hole's_images_already_included_eV": 3.59}}, {"line": "Al 2p3/2", "atom": "Al7", "which_is": "surface Al bonded to 3 N, and to F of the species", "atoms_like_it_with_itself": 1, "bond_lengths_ang": {"N": [1.81, 1.93, 1.97], "species F": [1.66]}, "height_over_the_clean_face's_outermost_heavy_atom_ang": 0.2, "binding_energy_eV": {"r²SCAN": 77.34, "HSE06": 77.23, "PBEsol": 77.29}, "shifts": [{"from": "the substrate's own line", "eV": {"r²SCAN": -0.2, "HSE06": -0.17, "PBEsol": -0.19}, "initial-state_part_in_r²SCAN_eV": -0.62, "final-state_part_in_r²SCAN_eV": 0.42}], "in_r²SCAN": {"bader_charge_without_and_with_the_hole_e": [2.43, 2.78], "correction_for_the_hole's_images_already_included_eV": 3.32}}, {"line": "Al 2p3/2", "atom": "Al8", "which_is": "surface Al bonded to 3 N, and to F of the species", "atoms_like_it_with_itself": 4, "bond_lengths_ang": {"N": [1.78, 1.87, 1.92], "species F": [1.81]}, "height_over_the_clean_face's_outermost_heavy_atom_ang": 0.0, "binding_energy_eV": {"r²SCAN": 78.1, "HSE06": 78.01, "PBEsol": 78.02}, "shifts": [{"from": "the substrate's own line", "eV": {"r²SCAN": 0.57, "HSE06": 0.61, "PBEsol": 0.54}, "initial-state_part_in_r²SCAN_eV": 0.27, "final-state_part_in_r²SCAN_eV": 0.3}], "in_r²SCAN": {"bader_charge_without_and_with_the_hole_e": [2.42, 2.75], "range_of_the_like_atoms'_initial-state_shifts_from_this_one_eV": [0.0, 1.01], "correction_for_the_hole's_images_already_included_eV": 3.27}}, {"line": "N 1s", "atom": "N9", "which_is": "surface N bonded to 2 Al, and to Mo of the species", "atoms_like_it_with_itself": 1, "bond_lengths_ang": {"Al": [1.99, 2.13], "species Mo": [1.75]}, "height_over_the_clean_face's_outermost_heavy_atom_ang": 0.2, "rerun": "So r²SCAN and HSE06 were run again from r²SCAN's own ground state, which stops sooner, with less of that transfer, and those are the values here. Where a transfer is real, the first value may be the better one. PBEsol's correction for the images takes the new dipole too. At first r²SCAN gave 402.70 eV.", "doubt": "Its energy was slow to settle, probably as electrons drifted into a level that the hole pulls down. So every functional's value may include some or all of that transfer, and a measured line may be split, or lie higher. ", "binding_energy_eV": {"r²SCAN": 402.94, "HSE06": 403.25, "PBEsol": 403.02}, "shifts": [{"from": "the substrate's own line", "eV": {"r²SCAN": 1.83, "HSE06": 2.13, "PBEsol": 1.66}, "initial-state_part_in_r²SCAN_eV": 2.56, "final-state_part_in_r²SCAN_eV": -0.73}], "in_r²SCAN": {"bader_charge_without_and_with_the_hole_e": [-1.34, -1.21], "correction_for_the_hole's_images_already_included_eV": 3.3}}, {"line": "N 1s", "atom": "N10", "which_is": "surface N bonded to 3 Al, and to Mo of the species", "atoms_like_it_with_itself": 1, "bond_lengths_ang": {"Al": [1.9, 1.97, 2.01], "species Mo": [1.94]}, "height_over_the_clean_face's_outermost_heavy_atom_ang": 0.0, "rerun": "So r²SCAN and HSE06 were run again from r²SCAN's own ground state, which stops sooner, with less of that transfer, and those are the values here. Where a transfer is real, the first value may be the better one. PBEsol's correction for the images takes the new dipole too. At first r²SCAN gave 401.91 eV.", "doubt": "Its energy was slow to settle, probably as electrons drifted into a level that the hole pulls down. So every functional's value may include some or all of that transfer, and a measured line may be split, or lie higher. ", "binding_energy_eV": {"r²SCAN": 402.13, "HSE06": 402.32, "PBEsol": 402.28}, "shifts": [{"from": "the substrate's own line", "eV": {"r²SCAN": 1.02, "HSE06": 1.2, "PBEsol": 0.93}, "initial-state_part_in_r²SCAN_eV": 1.46, "final-state_part_in_r²SCAN_eV": -0.44}], "in_r²SCAN": {"bader_charge_without_and_with_the_hole_e": [-1.85, -1.53], "correction_for_the_hole's_images_already_included_eV": 3.28}}, {"line": "N 1s", "atom": "N11", "which_is": "surface N bonded to 4 Al", "atoms_like_it_with_itself": 1, "bond_lengths_ang": {"Al": [1.87, 1.89, 1.89, 1.96]}, "height_over_the_clean_face's_outermost_heavy_atom_ang": -0.1, "binding_energy_eV": {"r²SCAN": 400.92, "HSE06": 400.94, "PBEsol": 401.19}, "shifts": [{"from": "the substrate's own line", "eV": {"r²SCAN": -0.18, "HSE06": -0.18, "PBEsol": -0.16}, "initial-state_part_in_r²SCAN_eV": -0.35, "final-state_part_in_r²SCAN_eV": 0.17}], "in_r²SCAN": {"bader_charge_without_and_with_the_hole_e": [-2.38, -1.75], "correction_for_the_hole's_images_already_included_eV": 3.28}}], "agreement_of_the_functionals": {"shifts_whose_sign_they_agree_on": 10, "shifts_whose_sign_they_disagree_on": 0, "their_mean_span": "0.18 eV, or 9% of the shifts' mean size"}, "clean_face's_top_atoms'_binding_energies_in_r²SCAN_eV": ["N bonded to 3 Al, 0.0 Å deep: 400.17", "Al bonded to 3 N, 0.2 Å deep: 78.31", "Al bonded to 4 N, 0.8 Å deep: 77.14", "N bonded to 4 Al, 0.8 Å deep: 401.69"], "structure": {"about": "In Å, with z along the outward normal. The atoms with lines are numbered, and the rest of the species and the slab's nearest atoms follow.", "cell_ang": [[10.556, 0.0, 0.0], [-4.685, 8.773, 0.0], [0.0, 0.0, 22.0]], "atoms": ["Mo1 0.00 0.00 0.00", "F2 -1.92 1.13 0.23", "F3 1.64 -1.37 0.36", "F4 -5.13 -0.40 0.41", "F5 -0.32 -3.22 0.39", "F6 -0.19 -0.38 1.77", "Al7 -5.43 0.11 -1.14", "Al8 0.06 3.07 -1.30", "N9 -1.06 -0.86 -1.09", "N10 1.34 0.29 -1.36", "N11 -3.61 3.35 -1.37", "F 0.33 2.10 0.20", "Al 0.13 -3.73 -1.13", "Al -2.71 1.71 -1.26", "N -0.77 4.64 -1.31", "Al 2.36 -1.44 -1.28", "N -6.30 1.68 -1.33", "N 1.74 3.17 -2.13", "Al -5.24 2.84 -2.19", "Al -2.32 4.44 -2.20", "Al -0.17 0.23 -2.50", "N -1.05 1.82 -2.23", "N -6.53 -1.18 -2.06", "Al 2.67 1.54 -2.11", "N -3.71 0.33 -2.08", "Al -2.90 -1.37 -2.05", "N -1.36 -4.19 -2.17", "N 1.34 -2.70 -2.15", "Al 0.30 5.92 -2.02", "N 0.18 -0.49 -4.08", "Al 1.44 3.74 -3.95", "N -4.90 2.44 -4.00", "N -2.18 3.97 -4.03", "N 2.88 1.00 -3.94", "Al -3.04 -4.25 -1.48", "N -3.87 -2.69 -1.34"]}, "run_times": ["the ground state of a slab in VASP, in PBEsol and then r²SCAN and then HSE06, with its answer to a field (103 atoms): 732 s on 16 vCPUs (AMD EPYC).", "a core hole of a slab in VASP, in PBEsol and then r²SCAN and then HSE06, 11 runs (103 atoms): 359 to 756 s each on 16 vCPUs (AMD EPYC, Intel Xeon).", "a core hole of a slab in VASP, in r²SCAN and then HSE06, 3 runs (103 atoms): 572 to 953 s each on 16 vCPUs (AMD EPYC)."]}